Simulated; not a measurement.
{"formula": "EuReO4", "space_group": "Cmcm", "property": "band gap", "method": {"name": "HSE06, without phonons or spin–orbit coupling", "program": "dft", "known_error": "In our tests HSE06 left no gap in two magnets that are measured to have one of about 1 eV or more."}, "notes": ["The calculation keeps the crystal's symmetry, so it could miss a gap that needs orbitals or charges to order, or atoms to pair.", "The remaining notes are on the crystal's structure and ground state.", "r²SCAN puts Eu's filled 4f levels too high, which narrows the gap of a compound of divalent Eu or closes it, and its volume can be 5% too small. It also binds trivalent Eu too weakly, by about 0.6 eV for each Eu atom beyond its usual error, in our test against measurement.", "Without a U, r²SCAN can turn an insulating oxide or halide with moments into a metal.", "r²SCAN can choose the wrong magnetic order in a metal."], "caution": "Some of these results are doubtful; see the notes after them.", "values": {"band_gap_eV": 0.0}, "structure": {"cell": {"a": 3.818, "b": 15.177, "c": 5.534}, "sites": [["Eu", "4c", 0, 0.3114, 0.25], ["Re", "4c", 0, 0.084, 0.25], ["O", "4a", 0, 0, 0], ["O", "4c", 0, 0.5863, 0.25], ["O", "8f", 0, 0.1783, 0.0117]], "relaxed_in": "r²SCAN", "starting_structure": "a guess, made by putting other elements into another crystal's structure, and relaxing or resizing it with learned potentials"}, "ground_state": {"method": "r²SCAN", "program": "dft", "energy_above_hull_meV_per_atom": 0, "band_gap_eV": 0.0, "band_gap_with_spin_orbit_eV": 0.0, "magnetic_order": "antiferromagnetic", "kind_of_order_is_decided_in_this_method": false}, "notes_on_the_results": {"notes": ["HSE06's state is the lower of two that were found with the d or f orbitals filled differently, by 2 meV per atom.", "The remaining notes are on the crystal's structure and ground state.", "Its Eu has a moment of about 6 μB, which marks it as trivalent, or nearly so. The real trivalent ion has no moment in its ground state, since its orbital moment, which is left out here, cancels its spin. r²SCAN also puts its one empty majority-spin 4f level at or just above the Fermi level, which closes any real gap or makes it far too narrow.", "The magnetic order is undecided, since the lowest states are too close to rank with confidence."]}, "run_times": {"this_property": ["HSE06 single point with band energies (24 atoms, 64 k-points, bands at 4 k-points, spin-polarised): 1.7 min on 16 vCPUs (AMD EPYC).", "HSE06 single point with band energies (24 atoms, 64 k-points, bands at 4 k-points, spin-polarised): 70 s on 32 vCPUs (AMD EPYC).", "PBEsol+U single point (24 atoms, 12 k-points, spin-polarised): 60 s on 4 vCPUs (Intel Xeon).", "PBEsol+U search for the lowest filling of the orbitals (24 atoms, 12 k-points, spin-polarised, light settings): 5.4 min on 4 vCPUs (Intel Xeon).", "PBEsol+U single point, 3 runs (24 atoms, 12 k-points, spin-polarised): 18 to 27 s each on 4 vCPUs (Intel Xeon), summing to 71 s.", "Together these used 94 vCPU-minutes."]}}